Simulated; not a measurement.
{"formula": "RbCu2BrCl2", "space_group": "P2_1/m", "property": "orbital make-up of the electronic states", "method": {"name": "r²SCAN+rVV10, with Löwdin's projections of the states", "program": "our DFT code", "known_error": "In our tests on 61 crystals, our DFT code and VASP agreed within 0.05 eV on a centre and 1 point on a share nine times in ten, but another choice of orbitals often changes a share by 10 to 60% of itself, and typically moves a centre by 0.1 eV, or by 0.3 for an early metal's d and 0.7 for a metal's p."}, "notes": ["Our DFT code projects the states on free atoms' orbitals, made orthogonal by Löwdin's method, and our own script averages over energy, so counts and shares are approximate.", "A shell's centre is the mean energy of the middle 80% of its filled states, over all its element's atoms, and its marks are the means around their 10% and 90% points. Its count includes its share of the bonds, so a formally empty shell has one too.", "Energies are from the valence-band top, and states are counted down to −12 eV, or −17 for Rb 4p, Br 4p and Cl 3p. A shell may have gaps between its marks, so its centre is a mean and needn't be a level. Weight in a distant band can pull a mark far out, and the centre too.", "The shares of the highest filled and the lowest empty state are means over any states that are degenerate with them. Those within 0.3 eV can differ, since a flatter band nearby can outweigh that state.", "These states are calculated without spin–orbit coupling, which would split Br 4p and Rb 4p.", "The remaining notes are on the crystal's structure and ground state.", "r²SCAN binds monovalent Cu in halides too weakly against divalent Cu and the metal, by 0.3 to 0.5 eV for each Cu atom in our tests against measurement. So it makes the real CuCl, CuBr and CuI unstable, and halides with less Cu too stable.", "r²SCAN+rVV10 puts Cu's and Ag's filled d levels too high, so such a compound's gap is typically 1 to 2 eV too narrow, and can close."], "caution": "Some of these results are doubtful; see the notes after them.", "values": {"filled_shells": {"Rb 4p": {"electrons_per_atom": 6.0, "centre_eV": -10.58, "lower_mark_eV": -10.6, "upper_mark_eV": -10.5}, "Cu 3d": {"electrons_per_atom": 9.8, "centre_eV": -1.02, "lower_mark_eV": -3.1, "upper_mark_eV": -0.2}, "Br 4p": {"electrons_per_atom": 5.5, "centre_eV": -4.04, "lower_mark_eV": -5.5, "upper_mark_eV": -0.7}, "Cl 3p": {"electrons_per_atom": 5.7, "centre_eV": -3.61, "lower_mark_eV": -4.9, "upper_mark_eV": -1.1}}, "shares_within_0.3_eV_of_the_valence_band_top_percent": {"Cu 3d": 77, "Cl 3p": 13, "Br 4p": 9, "the rest": 2}, "shares_within_0.3_eV_of_the_conduction_band_bottom_percent": {"Br 4p": 12, "Cl 3p": 6, "Cu 3d": 3, "the rest": 79}, "shares_of_the_highest_filled_state_percent": {"Cu 3d": 65, "Br 4p": 26, "Cl 3p": 8, "the rest": 1}, "shares_of_the_lowest_empty_state_percent": {"Br 4p": 11, "Cl 3p": 4, "Cu 3d": 3, "the rest": 82}}, "structure": {"cell": {"a": 7.499, "b": 5.275, "c": 7.751, "beta": 109.52}, "sites": [["Rb", "2e", 0.1629, 0.25, 0.3292], ["Cu", "4f", 0.3859, 0.4978, 0.8353], ["Br", "2e", 0.689, 0.25, 0.9145], ["Cl", "2e", 0.112, 0.25, 0.7417], ["Cl", "2e", 0.6202, 0.25, 0.4096]], "relaxed_in": "r²SCAN+rVV10", "starting_structure": "a calculated one, made by putting other elements into a structure from the Materials Project or the Crystallography Open Database and relaxing it with the learned potential PET-OMat"}, "ground_state": {"method": "r²SCAN+rVV10", "program": "our DFT code", "energy_above_hull_meV_per_atom": 19, "magnetic_order": "none"}, "notes_on_the_results": {"notes": ["The highest energy at which Rb 4p holds most of the states is −10.48 eV, and the next band begins 4.40 eV above that.", "The rest of the states lies in shells that aren't named, such as most elements' outer s, or in no orbital, as between the atoms. At the conduction-band bottom it is so large that the named shells are a poor description. Most metals' empty p shells aren't projected on, so their neighbours' counts and shares take in part of that weight."]}, "run_times": {"this_property": ["Our DFT code, r²SCAN+rVV10 single point with density of states (12 atoms, 80 k-points, 704-point k-mesh for the density of states): 49 s on 16 vCPUs (Intel Xeon)."]}}